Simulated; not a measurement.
{"stack_from_the_bottom_up": "CoSi(001) | about 7.5 Cl atoms per nm² | CoSi(001)", "subject": "The electrical resistance and the adhesion of a join that holds foreign atoms, such as an etch, a precursor or the air leaves, as at the floor of a via in a chip's wiring.", "series": ["Conductors on both sides of about 7.5 Cl atoms per nm² (what changes is the conductor)", "About 7.5 foreign atoms per nm² between two crystals of CoSi(001) (what changes is their element)"], "method": {"structure": "Plane-wave PAW r²SCAN in our DFT code, at 0 K, with a smooth cutoff centred on 510 eV and no spin–orbit coupling. The slab has 166 atoms and 77 Å², with vacuum beyond it and a dipole correction. Its crystals share one plane lattice, at which each bulk was relaxed along the normal. Each lead's outer planes keep that bulk's spacing, and the upper ones move as one block. The rest was relaxed with 12 k-points in the plane and 0.2 eV of Gaussian smearing, with spin. The candidate forms were ranked without spin, and only the lowest few were tried with it.", "search": "The learned potentials PET-MAD-XS and PET-MAD proposed forms, in 720 relaxations and short anneals. Those varied each crystal's translation and twin, the foreign atoms' places, those of a compound's unlike atoms, and the number of each lead's atoms at its face (by whole formula units), which come from or go to its bulk. 4 of 4 independent searches ended within 0.01 J/m² of PET-MAD's lowest. r²SCAN relaxed 14 forms, and the lowest that kept both leads' crystals whole is given. The faces, their orientation and the repeat were chosen, and the foreign atoms were kept at the join and from forming a gas's molecules, so their loss wasn't tried.", "resistance": "Landauer transmission at zero bias between two semi-infinite perfect crystals, from plane-wave PAW DFT in our DFT code, in r²SCAN, PBEsol and LDA, all on one structure. The junction's potential comes from a slab of 342 atoms, with about 15 Å or more of each crystal, k-points that span 38 Å or more, Fermi–Dirac occupations at 300 K and no search for lower electronic states. Each crystal's potential comes from a bulk run of its own. The plane waves fade out smoothly around 510 eV in r²SCAN, 390 eV in PBEsol and 510 eV in LDA. The conductance per area, G, is averaged over the electrons' energies at 300 K, with the atoms at rest, and is summed over 74 inequivalent k-points in r²SCAN, on a fixed mesh of 12×12. With G₁ and G₂ the perfect crystals' ballistic conductances, the specific resistance is 1/G − (1/G₁ + 1/G₂)/2, a formula that takes the arriving electrons' directions to be randomised. G is both spins' sum, as if they mixed freely in the crystals. 1 fΩ m² is 10⁻¹⁵ Ω m².", "adhesion": "The work of separation is the least that was found for a cut at the join, with the foreign atoms free to take any place on either face, so a fast crack may need more. The leads' atoms only relax after each such move, though that can rebuild a face. None comes from or goes to the bulk on parting, so the faces keep any vacancies of the join. The potentials relaxed 945 partings, and r²SCAN their best 6. Those came from two independent searches, whose works agreed within 0.01 J/m². They tried other places for the foreign atoms only in cuts that ran among them or within about a plane of the nearest, though then from any depth, and only relaxed the other cuts. Each half keeps the stack's plane lattice, and was shaken and relaxed by r²SCAN, with no other search for reconstructions. The energies are single points with 24 k-points and 0.15 eV of smearing, extrapolated to none, each with a search for lower electronic states, which tries other magnetic orders in r²SCAN only. PBEsol and RPBE use r²SCAN's structures, scaled evenly to their own mean volume of the two leads."}, "checks_and_errors": {"resistance": "This method missed its lab check. On sharp joins of 27 pairs of elemental metals, the main method differed from the resistances measured in cold, mostly sputtered multilayers by a factor of 1.8 on average, with 16 too high, and several off by over threefold. A magnet counted by a quarter of the sum of its two spins' resistances. Without the 4 pairs that mix most in those samples the mean factor was 1.6. Where two pairs' measurements differ by over 75%, it ordered them rightly 83% of the time. Through a layer of h-BN it was many orders of magnitude under the one measurement, whose transferred sheet may not have been in clean contact. We found no usable measurement for a conducting liner, a residue or a compound's join. As a second code, SIESTA with TBtrans repeated 88 of our smaller junctions in PBEsol, on the same structures and by the same formula. Of those, 53 had a liner or residue, and 81 were drawn at random. It gave no result on 2 more. It hadn't finished 2 more. Our DFT code's whole resistance differed from SIESTA's by a median 1.9%, and by at most 17%.", "adhesion": "Works of adhesion missed our lab check, on 12 similar pairs, nearly all with Cu. Clean cells at 0 K differed from the measurements, most of which were made hot, by 99% of their size on average (10 too high).", "our_tests_of_these_stacks": "In 12 stacks, longer leads with refined k-points moved the resistance by under 4%, but by 9% through graphene. In eight, denser k-points moved the work by under 1%. The structure is far less sure. Nearly tied forms have differed twofold in resistance. In ten such joins a repeat of 1.6 to 2 times the area, with nearly the same amount, changed the resistance by a median 11% and by up to 33%. It changed the work by a median 11% and by up to 43%, except that the weakest join's doubled. Those changes include any misses of the searches. In 12 drawn at random, a search of twice the effort from another seed ended over 0.01 J/m² lower twice and higher twice, by up to 0.09 J/m² (about 4% of a typical work). ", "limits": "A join with foreign atoms is in the lowest form that was found with the conductors' faces free to rearrange, and not as a process would leave it. Leads of one conductor are aligned or twinned, so their clean join has no ordinary grain boundary and little or no resistance, whereas two conductors' has its own. The repeat is too small for wide islands. Semilocal functionals can make an oxide or a halide conduct too well."}, "layers_in_r²SCAN": {"lower CoSi": {"crystal": "B20", "surface_cells": 4, "principal_strains_in_the_plane_percent": [0.0, 0.0], "strain_along_the_normal_percent": 0.0}, "Cl": {"atoms": {"Cl": 6}, "atoms_per_nm2": 7.8, "range_of_their_heights_A": 0.02}, "upper CoSi": {"crystal": "B20", "surface_cells": 4, "principal_strains_in_the_plane_percent": [0.0, 0.0], "strain_along_the_normal_percent": 0.0, "least_angle_between_its_closest_rows_and_those_of_the_crystal_below_deg": 0}, "the_conductor's_atoms_at_the_join_beyond_two_perfect_faces": 0}, "resistance": {"by_method": {"r²SCAN": {"specific_resistance_fOhm_m2": 333, "conductance_per_fOhm_m2": 0.002872, "perfect_crystal's_ballistic_conductance_per_fOhm_m2": 0.0657, "percent_of_channels_reflected": 95.6, "specific_resistance_by_spin_fOhm_m2": {"up": 379, "down": 1810}, "change_in_the_resistance_on_every_other_k_point_percent": -0.1}, "PBEsol": {"specific_resistance_fOhm_m2": 64.5, "conductance_per_fOhm_m2": 0.01284, "perfect_crystal's_ballistic_conductance_per_fOhm_m2": 0.0748, "percent_of_channels_reflected": 82.8, "specific_resistance_by_spin_fOhm_m2": {"up": 137, "down": 136}, "program's_estimate_of_the_k_sum's_error_in_the_conductance_percent": 0.9}, "LDA": {"specific_resistance_fOhm_m2": 61.3, "conductance_per_fOhm_m2": 0.01348, "perfect_crystal's_ballistic_conductance_per_fOhm_m2": 0.078, "percent_of_channels_reflected": 82.7, "specific_resistance_by_spin_fOhm_m2": {"up": 130, "down": 130}, "program's_estimate_of_the_k_sum's_error_in_the_conductance_percent": 0.9}}, "range_across_methods_as_percent_of_their_mean": 177.6, "what_it_adds_to_a_via_of_10_by_10_nm_in_r²SCAN_ohm": 3330, "spin": "r²SCAN's resistance is with spin, and with moments of up to 0.5 μB at or near the join. Without spin the same structure has 68.5 fΩ m² (79% less), though that slab has about 15 Å of each crystal, k-points that span 57 Å and Fermi–Dirac occupations at 300 K. PBEsol and LDA lost those moments, which may be an artefact of r²SCAN, so the value without spin is the one to compare across methods.", "r²SCAN_without_spin": {"specific_resistance_fOhm_m2": 68.5, "conductance_per_fOhm_m2": 0.01195, "perfect_crystal's_ballistic_conductance_per_fOhm_m2": 0.0657, "percent_of_channels_reflected": 81.8, "change_in_the_resistance_on_every_other_k_point_percent": 1.6, "doubts": ["In r²SCAN: the program recommends a higher cutoff, though in four stacks with CoSi one that was 1.6 times as high changed PBEsol's resistance by under 0.3%.", "Some of these results are doubtful; see the notes after them."], "notes_on_the_results": {"doubts": ["In r²SCAN: a crystal has few channels. "]}}}, "adhesion": {"the weakest cut": {"work_of_separation_J_m2": {"r²SCAN": 0.25, "PBEsol": 0.57, "RPBE": 0.04}, "Cl_atoms_on_each_half": {"lower": 3, "upper": 3}, "outer_layers_of_each_relaxed_half_ending_at_its_face": {"lower": "4 Co + 4 Si / 4 Co + 4 Si / 4 Co + 4 Si / 3 Cl", "upper": "4 Co + 4 Si / 4 Co + 4 Si / 4 Co + 4 Si / 3 Cl"}, "work_functions_of_the_parted_faces_in_r²SCAN_eV": {"lower half": 5.04, "upper half": 4.9}}}, "other_low_forms": [{"r²SCAN_energy_over_the_given_form_J_m2": 0.046, "doubts": ["In r²SCAN: the program recommends a higher cutoff, though in four stacks with CoSi one that was 1.6 times as high changed PBEsol's resistance by under 0.3%.", "Some of these results are doubtful; see the notes after them."], "notes_on_the_results": {"doubts": ["In r²SCAN: a crystal has few channels. "]}}], "with_copper_for_comparison": {"Cu(111) | about 7.5 Cl atoms per nm² | Cu(111)": {"specific_resistance_fOhm_m2": {"r²SCAN": 3.69, "PBEsol": 2.92, "LAK": 4.34}, "work_of_separation_J_m2": {"r²SCAN": 0.26, "PBEsol": 0.26}}}, "bonds_and_charges_in_r²SCAN": {"Cl": {"its_atoms": {"Cl": {"atoms": 6, "mean_bader_charge_e": -0.62, "mean_hirshfeld_moment_muB": -0.01}}, "their_neighbours": {"Cl-Si": {"shortest_A": 2.31, "within_2.56_A": {"for_each_atom": 0.7, "mean_A": 2.31}}, "Cl-Cl": {"shortest_A": 3.34}, "Cl-Co": {"shortest_A": 2.27, "within_2.78_A": {"for_each_atom": 1.3, "mean_A": 2.28}}}, "the_leads'_atoms_that_it_touches_beyond_that_range": {"Co": {"atoms": 8, "mean_bader_charge_e": -0.28, "mean_hirshfeld_moment_muB": 0.13}, "Si": {"atoms": 4, "mean_bader_charge_e": 0.67, "mean_hirshfeld_moment_muB": -0.05}}}, "the leads' deeper relaxed planes": {"lower CoSi": {"Co": {"atoms": 16, "mean_bader_charge_e": -0.49, "mean_hirshfeld_moment_muB": 0.24}, "Si": {"atoms": 16, "mean_bader_charge_e": 0.52, "mean_hirshfeld_moment_muB": -0.02}}, "upper CoSi": {"Co": {"atoms": 16, "mean_bader_charge_e": -0.49, "mean_hirshfeld_moment_muB": 0.24}, "Si": {"atoms": 16, "mean_bader_charge_e": 0.52, "mean_hirshfeld_moment_muB": -0.02}}}, "net_bader_charge_e_per_nm2": {"Cl": -4.9}}, "notes": ["From the bottom up, the repeat's layers of atoms around the Cl are 4 Co + 4 Si / 4 Co + 4 Si / 6 Cl / 4 Co + 4 Si / 4 Co + 4 Si, with 0.8, 2.2, 2.2 and 0.8 Å between their mean heights. One plane there is crossed by no bond of under 2.64 Å between the leads' atoms.", "A small or negative work, as in RPBE, is unsure, since these methods have no long-range dispersion and only r²SCAN relaxed the gap.", "In r²SCAN, PBEsol and LDA: a crystal has few channels. ", "In r²SCAN, PBEsol and LDA: the program recommends a higher cutoff, though in four stacks with CoSi one that was 1.6 times as high changed PBEsol's resistance by under 0.3%.", "In PBEsol and LDA: some or all of the moments that the run started with faded.", "The largest moment between the leads is 0.5 μB in r²SCAN, 0.0 μB in PBEsol and 0.0 μB in LDA.", "r²SCAN found moments of up to 1.1 μB in the stack, 1.3 μB in the lower half and 1.3 μB in the upper half, counting the slab's far faces.", "RPBE found moments of up to 0.6 μB in the stack, 0.9 μB in the lower half and 0.9 μB in the upper half, counting the slab's far faces.", "PBEsol found moments of up to 0.6 μB in the lower half and 0.6 μB in the upper half, counting the slab's far faces."], "structure": {"about": "The relaxed slab. Its first 32 atoms and its next 32 are perfect crystal, which the lower and the upper lead continue.", "cell_A": [[8.7648, 0.0, 0.0], [0.0, 8.7648, 0.0], [0.0, 0.0, 38.0]], "atoms_A": [["Co", 3.106, 2.191, 9.606], ["Co", 3.106, 6.574, 9.606], ["Co", 7.488, 2.191, 9.606], ["Co", 7.488, 6.574, 9.606], ["Si", 2.238, 0.047, 9.559], ["Si", 2.238, 4.429, 9.559], ["Si", 6.621, 0.047, 9.559], ["Si", 6.621, 4.429, 9.559], ["Si", 0.868, 2.238, 8.738], ["Si", 0.868, 6.621, 8.738], ["Si", 5.25, 2.238, 8.738], ["Si", 5.25, 6.621, 8.738], ["Co", 0.0, 0.0, 8.691], ["Co", 0.0, 4.382, 8.691], ["Co", 4.382, 0.0, 8.691], ["Co", 4.382, 4.382, 8.691], ["Co", 2.191, 0.915, 7.415], ["Co", 2.191, 5.297, 7.415], ["Co", 6.574, 0.915, 7.415], ["Co", 6.574, 5.297, 7.415], ["Si", 3.059, 3.059, 7.368], ["Si", 3.059, 7.441, 7.368], ["Si", 7.441, 3.059, 7.368], ["Si", 7.441, 7.441, 7.368], ["Si", 0.047, 0.868, 6.547], ["Si", 0.047, 5.25, 6.547], ["Si", 4.429, 0.868, 6.547], ["Si", 4.429, 5.25, 6.547], ["Co", 0.915, 3.106, 6.5], ["Co", 0.915, 7.488, 6.5], ["Co", 5.297, 3.106, 6.5], ["Co", 5.297, 7.488, 6.5], ["Co", 7.489, 8.435, 27.095], ["Co", 7.489, 4.052, 27.095], ["Co", 3.107, 8.435, 27.095], ["Co", 3.107, 4.052, 27.095], ["Si", 6.621, 6.196, 27.142], ["Si", 6.621, 1.814, 27.142], ["Si", 2.239, 6.196, 27.142], ["Si", 2.239, 1.814, 27.142], ["Si", 0.868, 8.388, 27.962], ["Si", 0.868, 4.005, 27.962], ["Si", 5.251, 8.388, 27.962], ["Si", 5.251, 4.005, 27.962], ["Co", 0.001, 6.244, 28.01], ["Co", 0.001, 1.861, 28.01], ["Co", 4.383, 6.244, 28.01], ["Co", 4.383, 1.861, 28.01], ["Co", 6.574, 5.329, 29.286], ["Co", 6.574, 0.946, 29.286], ["Co", 2.192, 5.329, 29.286], ["Co", 2.192, 0.946, 29.286], ["Si", 7.442, 7.567, 29.333], ["Si", 7.442, 3.185, 29.333], ["Si", 3.059, 7.567, 29.333], ["Si", 3.059, 3.185, 29.333], ["Si", 0.048, 5.376, 30.154], ["Si", 0.048, 0.994, 30.154], ["Si", 4.43, 5.376, 30.154], ["Si", 4.43, 0.994, 30.154], ["Co", 0.915, 7.52, 30.201], ["Co", 0.915, 3.138, 30.201], ["Co", 5.298, 7.52, 30.201], ["Co", 5.298, 3.138, 30.201], ["Co", 2.242, 1.042, 16.164], ["Co", 2.238, 5.341, 16.147], ["Co", 6.626, 1.043, 16.164], ["Co", 6.62, 5.336, 16.148], ["Si", 3.061, 3.174, 16.032], ["Si", 3.053, 7.556, 16.233], ["Si", 7.447, 3.172, 16.032], ["Si", 7.435, 7.554, 16.236], ["Si", 0.043, 0.884, 15.488], ["Si", 0.052, 5.289, 15.484], ["Si", 4.426, 0.883, 15.491], ["Si", 4.434, 5.289, 15.477], ["Co", 0.872, 3.128, 15.189], ["Co", 0.894, 7.52, 15.245], ["Co", 5.249, 3.124, 15.197], ["Co", 5.284, 7.521, 15.241], ["Co", 3.118, 2.183, 13.958], ["Co", 3.116, 6.599, 14.02], ["Co", 7.498, 2.187, 13.956], ["Co", 7.504, 6.586, 14.014], ["Si", 2.229, 0.075, 14.007], ["Si", 2.221, 4.477, 13.976], ["Si", 6.616, 0.077, 14.007], ["Si", 6.598, 4.468, 13.98], ["Si", 0.858, 2.236, 13.119], ["Si", 0.869, 6.628, 13.155], ["Si", 5.242, 2.24, 13.121], ["Si", 5.242, 6.623, 13.158], ["Co", 8.73, -0.006, 13.092], ["Co", 8.719, 4.391, 13.083], ["Co", 4.346, -0.006, 13.088], ["Co", 4.344, 4.388, 13.086], ["Co", 2.197, 0.917, 11.82], ["Co", 2.189, 5.306, 11.814], ["Co", 6.571, 0.911, 11.821], ["Co", 6.577, 5.313, 11.824], ["Si", 3.053, 3.068, 11.749], ["Si", 3.051, 7.438, 11.764], ["Si", 7.436, 3.062, 11.746], ["Si", 7.438, 7.442, 11.766], ["Si", 0.048, 0.868, 10.943], ["Si", 0.052, 5.258, 10.943], ["Si", 4.43, 0.869, 10.942], ["Si", 4.431, 5.257, 10.946], ["Co", 0.913, 3.105, 10.892], ["Co", 0.912, 7.493, 10.899], ["Co", 5.294, 3.11, 10.891], ["Co", 5.3, 7.492, 10.902], ["Co", 6.627, 5.201, 20.536], ["Co", 6.62, 0.907, 20.553], ["Co", 2.243, 5.201, 20.537], ["Co", 2.239, 0.903, 20.553], ["Si", 7.436, 7.454, 20.465], ["Si", 7.447, 3.071, 20.669], ["Si", 3.054, 7.452, 20.467], ["Si", 3.062, 3.069, 20.668], ["Si", 0.044, 5.359, 21.213], ["Si", 0.052, 0.954, 21.217], ["Si", 4.427, 5.36, 21.209], ["Si", 4.435, 0.954, 21.223], ["Co", 0.895, 7.488, 21.456], ["Co", 0.873, 3.115, 21.512], ["Co", 5.285, 7.487, 21.459], ["Co", 5.25, 3.119, 21.503], ["Co", 7.504, 8.422, 22.686], ["Co", 7.498, 4.057, 22.744], ["Co", 3.117, 8.409, 22.681], ["Co", 3.118, 4.061, 22.742], ["Si", 6.616, 6.167, 22.693], ["Si", 6.599, 1.775, 22.721], ["Si", 2.23, 6.168, 22.694], ["Si", 2.222, 1.766, 22.724], ["Si", 0.869, 8.38, 23.545], ["Si", 0.859, 4.007, 23.582], ["Si", 5.243, 8.385, 23.543], ["Si", 5.242, 4.003, 23.58], ["Co", 8.731, 6.249, 23.609], ["Co", 8.719, 1.852, 23.618], ["Co", 4.346, 6.249, 23.613], ["Co", 4.345, 1.855, 23.614], ["Co", 6.571, 5.332, 24.88], ["Co", 6.578, 0.931, 24.877], ["Co", 2.197, 5.326, 24.88], ["Co", 2.19, 0.937, 24.886], ["Si", 7.439, 7.566, 24.935], ["Si", 7.436, 3.181, 24.955], ["Si", 3.052, 7.57, 24.936], ["Si", 3.054, 3.175, 24.952], ["Si", 0.049, 5.375, 25.757], ["Si", 0.053, 0.986, 25.758], ["Si", 4.431, 5.374, 25.758], ["Si", 4.432, 0.986, 25.755], ["Co", 0.913, 7.515, 25.802], ["Co", 0.914, 3.138, 25.808], ["Co", 5.3, 7.516, 25.798], ["Co", 5.294, 3.133, 25.809], ["Cl", 1.743, 1.305, 18.361], ["Cl", 3.987, 7.504, 18.35], ["Cl", 1.743, 4.938, 18.34], ["Cl", 6.124, 4.939, 18.34], ["Cl", 8.369, 7.504, 18.35], ["Cl", 6.124, 1.304, 18.36]]}, "run_times": ["r²SCAN relaxation of a bulk crystal, in our DFT code (8 atoms): 12 s on 8 vCPUs (AMD EPYC).", "r²SCAN relaxation of the bulk crystals on their common plane lattice, in our DFT code (8 atoms): 23 s on 16 vCPUs (AMD EPYC).", "search for the stack's forms with the learned potentials PET-MAD-XS and PET-MAD, 4 runs (166 atoms): 1,413 to 1,644 s each on 16 vCPUs (AMD EPYC, Intel Xeon).", "r²SCAN relaxation of the stack, in our DFT code, 16 runs (164 to 170 atoms): 20 to 50 s each on one H200.", "r²SCAN single point of a strained bulk crystal, in our DFT code (8 atoms): 29 s on 16 vCPUs (AMD EPYC).", "r²SCAN single point, in our DFT code, 4 runs (166 atoms): 210 to 402 s each on one H200.", "search for the weakest cut with the learned potentials PET-MAD-XS and PET-MAD, 2 runs (166 atoms): 484 to 520 s each on 16 vCPUs (Intel Xeon).", "r²SCAN relaxation of one of the parted halves, in our DFT code, 12 runs (82 to 84 atoms): 88 to 270 s each on 16 vCPUs (AMD EPYC, Intel Xeon).", "r²SCAN single point, in our DFT code, 2 runs (83 atoms): 6,235 to 7,369 s each on 16 vCPUs (AMD EPYC).", "r²SCAN relaxation of one of the parted halves, in our DFT code (83 atoms): 20 s on one H100.", "r²SCAN single point, in our DFT code (83 atoms): 118 s on one H100.", "PBEsol relaxation of a bulk crystal, in our DFT code (8 atoms): 13 s on 16 vCPUs (AMD EPYC).", "PBEsol single point, in our DFT code, 2 runs (83 atoms): 29 s each on one H100.", "RPBE relaxation of a bulk crystal, in our DFT code (8 atoms): 17 s on 16 vCPUs (AMD EPYC).", "RPBE single point, in our DFT code, 2 runs (83 atoms): 23 to 25 s each on one H100.", "r²SCAN relaxation of one of the parted halves, in our DFT code (83 atoms): 229 s on 32 vCPUs (AMD EPYC).", "r²SCAN single point, in our DFT code (83 atoms): 2,674 s on 32 vCPUs (Intel Xeon).", "PBEsol single point, in our DFT code (166 atoms): 1,347 s on 60 vCPUs (Intel Xeon).", "RPBE single point, in our DFT code (166 atoms): 3,142 s on 60 vCPUs (Intel Xeon).", "r²SCAN transmission in our DFT code, 4 runs (342 atoms): 467 to 2,268 s each on one H100.", "PBEsol transmission in our DFT code, 2 runs (342 atoms): 411 to 2,601 s each on one H100.", "LDA transmission in our DFT code, 2 runs (342 atoms): 600 to 3,952 s each on one H100."]}